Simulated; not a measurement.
{"formula": "C32H16Cl2GeN8", "space_group": "P-1", "property": "refractive index and optical absorption", "method": {"name": "r²SCAN+rVV10 by independent particles, moved to HSE06's gap, without excitons, local fields, phonons or spin–orbit coupling", "program": "dft", "known_error": "In our tests on three crystals of molecules or rare-gas atoms the refractive index was 6 to 9% too high, partly because their relaxed cells are denser than the measured ones."}, "notes": ["Local fields, which are strong in a molecule or a molecular ion, would lower the index most along its bonds, and can halve the birefringence.", "The onsets rest on HSE06's gap, which is too narrow in such crystals, and leave out excitons, which lower a real edge and so take back much of that error, or reverse it. In our two tests, that gap lay 0.3 and 0.4 eV above the measured edge of absorption."], "caution": "Some of these results are doubtful; see the notes after them.", "values": {"refractive_index_at_long_wavelengths": 2.44, "electronic_permittivity": 6.29, "refractive_index_at_589_nm": 0.77, "refractive_index_at_589_nm_by_polarisation": {"at 53° from c": 0.21, "at 32° from b": 0.48, "at 33° from a": 1.63}, "birefringence_at_long_wavelengths": 1.262, "birefringence_at_589_nm": 1.422, "abbe_number": null, "onset_of_direct_absorption_at_1_per_μm_eV": 1.33, "onset_above_band_gap_eV": 0.03, "onset_of_direct_absorption_at_10_per_μm_eV": 1.4, "direct_absorption_at_589_nm_per_μm": 0, "efficiency_of_an_ideal_solar_cell_0.5_μm_thick_by_direct_absorption_percent": 21.4}, "structure": {"cell": {"a": 7.071, "b": 8.579, "c": 10.861, "alpha": 73.88, "beta": 80.43, "gamma": 84.42}, "sites": [["Ge", "1a", 0, 0, 0], ["C", "2i", 0.0029, 0.2101, 0.1766], ["C", "2i", 0.0322, 0.6759, 0.6237], ["C", "2i", 0.0631, 0.7844, 0.6915], ["C", "2i", 0.1116, 0.709, 0.4938], ["C", "2i", 0.1735, 0.9198, 0.6323], ["C", "2i", 0.1739, 0.0059, 0.7292], ["C", "2i", 0.1802, 0.309, 0.9746], ["C", "2i", 0.2217, 0.8446, 0.4342], ["C", "2i", 0.2553, 0.2221, 0.7952], ["C", "2i", 0.2552, 0.9512, 0.5029], ["C", "2i", 0.3036, 0.4259, 0.883], ["C", "2i", 0.3524, 0.3699, 0.7719], ["C", "2i", 0.3726, 0.569, 0.8898], ["C", "2i", 0.4573, 0.4033, 0.3288], ["C", "2i", 0.4737, 0.4534, 0.6652], ["C", "2i", 0.4927, 0.6537, 0.7822], ["N", "2i", 0.0658, 0.9248, 0.8423], ["N", "2i", 0.112, 0.3191, 0.0927], ["N", "2i", 0.1535, 0.1889, 0.9181], ["N", "2i", 0.2641, 0.1403, 0.7078], ["H", "2i", 0.0516, 0.4291, 0.3284], ["H", "2i", 0.0892, 0.6291, 0.4363], ["H", "2i", 0.281, 0.8657, 0.3326], ["H", "2i", 0.3407, 0.0557, 0.4574], ["H", "2i", 0.3333, 0.6137, 0.975], ["H", "2i", 0.3643, 0.334, 0.4116], ["H", "2i", 0.4514, 0.234, 0.2155], ["H", "2i", 0.5129, 0.4061, 0.5814], ["Cl", "2i", 0.2656, 0.858, 0.0817]], "relaxed_in": "r²SCAN+rVV10", "starting_structure": "a measured one from the Crystallography Open Database"}, "ground_state": {"method": "r²SCAN+rVV10", "program": "dft", "energy_above_hull_meV_per_atom": 218, "magnetic_order": "none"}, "notes_on_the_results": {"notes": ["Every transition is moved up by 0.23 eV, which makes the least direct gap 1.33 eV, as in HSE06. The band gap in HSE06 is 1.30 eV, and without phonons nothing is absorbed between the two.", "The transition across r²SCAN+rVV10's least direct gap, at Γ, is weak: its Kane energy 2|p|²/m is 0.76 eV, as a mean over polarisations. The first transition at that point whose mean Kane energy is 1 eV or more lies 1.86 eV higher. But absorption is strong just above that gap, so the transition across the least direct gap doesn't describe the edge.", "Some polarisation reaches 1 per μm at 1.33 eV, and at 1.63 eV all of them do, a spread of 0.30 eV. The first polarisation lies at 25° from c and the last at 34° from a, 83° apart.", "Up to 8 eV, the mean ε₂, smoothed by 0.1 eV, has peaks of 16 at 1.6 eV, 5.3 at 3.2 eV, 5.0 at 5.0 eV and 1.4 at 6.9 eV.", "Light of 589 nm lies above the direct gap, so the index there is the real part of a complex one, which we haven't tested and which can change fast with the wavelength. The mean index rises by 1.4354 from 656 to 486 nm, for an Abbe number of -0.1, which doesn't count, since the crystal absorbs at or near those wavelengths.", "The mean indices, the absorption, its onsets and the efficiency are from n and k averaged over the three principal polarisations, whose permittivities are the eigenvalues of the complex tensor. The electronic permittivity is the mean of those eigenvalues in the static limit, and so needn't be the mean index squared. At 589 nm the three polarisations have indices of 0.21, 0.48 and 1.63. Strong transitions at lower photon energies push at least one polarisation's ε₁ near or below zero there. Local fields and those transitions' lifetimes would move and weaken that resonance, so the values at this wavelength are only rough.", "Sunlight (AM1.5G) offers 35.9 mA/cm² above the band gap of 1.30 eV, of which a film 500 nm thick on a mirror, with no reflection at its front, absorbs 23.5. With only the radiative loss of a perfect absorber with that gap, a film's efficiency would be 21.4%.", "At photon energies where a polarisation has a negative ε₁ and an ε₂ under 0.05, it reflects light and hardly absorbs it, so its k counts as zero in the absorption, the onsets and the efficiency. That holds for a uniform film, and for these smeared lines, which have no far tails. Lines with tails could absorb much of that light, and so could a film of very fine grains, unless all three ε₁ are negative. Counting that k would raise the efficiency from 21.4 to 25.4%.", "The remaining notes are on the crystal's structure and ground state.", "Its volume ends 6% smaller than in the measured structure from which it began. The calculation leaves out thermal and zero-point expansion.", "In our tests on crystals of molecules, so narrow a gap in r²SCAN+rVV10 was typically 25 to 40% narrower than HSE06's, which may itself be too narrow."]}, "run_times": {"this_property": ["HSE06 single point with band energies (59 atoms, 18 k-points, bands at 8 k-points): 59 s on 32 vCPUs (Intel Xeon).", "r²SCAN+rVV10 single point with independent-particle optics (59 atoms, 32 k-points, 254 bands, k·p interpolation between the k-points): 83 s on 16 vCPUs (Intel Xeon).", "r²SCAN+rVV10 single point with independent-particle optics (59 atoms, 32 k-points, 1 k-point for the optics, 71 empty bands): 35 s on 16 vCPUs (AMD EPYC).", "Together these used 63 vCPU-minutes."]}}